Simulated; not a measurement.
{"material": "amorphous SiO₂/largely crystalline HfO₂ with an oxide layer of 50% Ag and 50% V", "family": "dipole layers between amorphous silica and largely crystalline hafnia", "design": {"dopant": "Ag", "codopant": "V", "share": 50}, "added_cations_1e14_per_cm2": {"Ag": 3.63, "V": 3.63}, "method": "Learned potentials made this structure. NEP89 quenched the two films, and PET-MAD relaxed them, and then, with every mass set to 25 u, melted the middle of the stack at 5000 K, held it at 3200 K for 4.5 ps, cooled it to 1400 K in 9 ps and then to 100 K, and relaxed it. r²SCAN at 500 eV (PAW, Γ point, dipole correction) then relaxed it for up to 12 steps, towards 0.12 eV/Å. Atoms tagged 0 stayed where the potentials put them, and those tagged 2 moved as one body. The undoped stacks' and crystalline oxides' values were calculated beforehand in the DFT code, with the same PAW files. A threshold shift is the vacuum step of a blank, which is the same stack with a layer of HfO₂, less this stack's.", "check_against_measurements": "This method missed its check: for six elements, differences between mean shifts were 0.32 V off, where 0.25 was allowed and predicting no change gives 0.44. That supports a large change's direction, and not its size. The other quantities are unchecked. No measured shift was compared for Ag. No measured shift was compared for V.", "limits": "There is no silicon channel, gate metal or fixed charge, and the layer was put at the interface by hand. The potentials have no explicit long-range electrostatics. PET-MAD's energies favour large dipoles more than r²SCAN's do, so it probably exaggerates differences between layers. The slab's free faces can set its gap. The melt's height is fixed by an assumed volume for each oxide, which the added thickness mostly repeats.", "note": "This is one small glass. Its step scatters from glass to glass by 0.6 to 1.2 V, depending on the layer, so only the mean of many is a prediction. A state's shares are as the DFT code divides it among the atoms, and another division would give other shares.", "zero_of_the_shifts": "The blank only adds HfO₂ to HfO₂, which should shift nothing, yet its vacuum step lies 0.26 ± 0.05 V from that of the stack with no layer, for an unknown cause. So the zero of these shifts is unsure by about that much, and those from the blank were mostly more negative than the measured ones.", "threshold_shift_of_all_cells_V": {"mean": -0.588, "standard_error": 0.077, "cells": 123, "mean_from_the_stack_with_no_layer": -0.32}, "r2SCAN": {"vacuum_step_hafnia_less_silica_eV": -1.36, "slab_gap_eV": 2.125, "highest_filled_state_shares": {"O": 0.41, "Si": 0.01, "Hf": 0.03, "V": 0.01, "Ag": 0.55}, "lowest_empty_state_shares": {"O": 0.24, "Si": 0.0, "Hf": 0.03, "V": 0.72, "Ag": 0.01}, "threshold_shift_V": 0.626, "largest_force_left_eV_per_angstrom": 0.058, "dopants": {"Ag": {"effective_coordination_number": 2.8, "oxygen_bond_angstrom": 2.298, "share_of_its_oxygens_on_Si": 0.27, "share_of_its_oxygens_on_Hf": 0.64}, "V": {"effective_coordination_number": 3.82, "oxygen_bond_angstrom": 1.716, "share_of_its_oxygens_on_Si": 0.12, "share_of_its_oxygens_on_Hf": 0.75}}, "Si_O_Si_bridges": 46, "oxygens_on_one_Si": 4, "O_O_bonds": 0}, "structure_from_the_learned_potentials": {"cell_angstrom": [10.5, 10.5, 29.0], "elements": "O O Si O O O O O O O Si O O O Si Si O O Si Si O O Si Si O O Si O Si Si O Si Si Si Si Si O Si Si O Si O Si O O O O O Si O O O O O O Si O O O O O O O Si O O Si O O O O O O Hf Hf Hf O O O Hf O O O O O Hf O O O Hf Hf Hf O O O Hf O O O O O Hf O O O O O O O Hf O O O O Hf O Hf O O Hf Hf O O O Hf O O O O O Hf O Hf Hf Hf Hf O Hf O O O Hf O Hf O V O Ag Ag O O O Ag O O O O V O V Ag O V O", "tags": "10100010110100101111011010000011100011111111101011110000100000100001011122112221211122111112122221211212212122121111121221112222222111121112222111111111111111111111", "positions_angstrom": [[8.381, 8.778, 9.904], [10.096, 2.97, 5.982], [0.953, 9.741, 11.1], [10.276, 7.886, 8.105], [8.275, 9.634, 7.462], [0.673, 5.413, 7.224], [8.264, 4.884, 10.805], [6.567, 9.819, 5.317], [1.097, 6.432, 9.696], [9.802, 1.338, 13.345], [7.968, 6.648, 6.331], [9.271, 7.062, 11.761], [10.433, 0.871, 7.527], [6.603, 4.826, 8.323], [8.399, 5.787, 12.294], [10.237, 1.318, 5.972], [5.602, 2.432, 13.272], [6.997, 6.455, 12.889], [6.367, 7.982, 12.917], [1.959, 6.798, 11.012], [8.426, 7.992, 5.475], [1.295, 0.704, 11.726], [4.764, 3.071, 12.034], [3.906, 7.888, 7.881], [1.789, 8.378, 11.467], [9.047, 0.356, 5.348], [1.273, 0.52, 8.358], [5.052, 3.951, 6.502], [8.095, 9.594, 5.849], [8.754, 8.41, 8.414], [5.608, 4.045, 11.09], [4.87, 7.246, 10.514], [3.24, 2.497, 9.757], [2.573, 0.771, 5.818], [4.541, 2.48, 6.952], [5.128, 10.182, 5.982], [5.122, 8.086, 11.891], [0.224, 1.901, 12.121], [8.771, 8.562, 11.443], [9.059, 4.941, 13.452], [6.636, 4.644, 9.966], [4.393, 8.333, 9.371], [2.187, 4.184, 11.943], [2.514, 3.849, 10.355], [1.551, 5.679, 12.125], [2.347, 10.496, 7.254], [7.536, 8.969, 12.369], [4.578, 6.407, 7.732], [8.918, 3.373, 9.863], [9.824, 2.442, 10.83], [4.302, 3.167, 15.812], [7.385, 3.035, 9.701], [7.896, 7.128, 7.9], [5.435, 1.147, 6.664], [3.135, 2.264, 6.156], [9.962, 4.317, 6.944], [3.505, 6.427, 10.768], [4.354, 2.448, 8.559], [2.32, 7.533, 7.642], [6.473, 6.124, 5.974], [8.878, 5.3, 6.221], [1.109, 0.936, 5.137], [6.129, 6.287, 10.236], [0.96, 6.769, 8.118], [9.624, 3.639, 8.391], [4.681, 8.892, 6.868], [5.628, 5.337, 7.125], [1.943, 1.734, 9.161], [3.78, 10.468, 5.058], [9.982, 9.555, 11.731], [4.048, 1.944, 11.068], [0.961, 9.896, 9.486], [5.766, 5.708, 21.931], [7.021, 2.206, 23.512], [4.114, 3.721, 17.688], [6.195, 1.875, 19.874], [8.489, 5.71, 22.118], [5.767, 2.207, 21.93], [5.729, 0.457, 23.887], [3.975, 7.633, 17.69], [5.727, 7.463, 23.887], [2.031, 0.402, 19.976], [1.225, 3.081, 15.836], [2.724, 7.744, 16.06], [0.474, 3.959, 23.879], [9.605, 7.458, 22.405], [5.857, 0.774, 15.643], [0.23, 9.392, 14.766], [9.722, 7.794, 20.136], [3.585, 0.415, 18.592], [8.9, 0.454, 18.448], [7.023, 9.205, 23.512], [7.109, 3.916, 20.1], [3.241, 2.209, 22.127], [5.77, 9.203, 21.929], [9.604, 3.958, 22.404], [0.475, 0.458, 23.88], [4.616, 0.586, 20.282], [8.491, 9.207, 22.119], [3.018, 5.556, 17.95], [7.946, 2.398, 18.219], [4.353, 7.461, 22.417], [8.086, 9.997, 14.885], [8.171, 7.456, 23.935], [2.916, 3.958, 23.939], [1.791, 7.354, 20.162], [5.728, 3.961, 23.888], [5.689, 7.44, 16.73], [8.168, 3.958, 23.931], [1.766, 9.207, 23.512], [5.708, 4.849, 17.909], [0.474, 7.458, 23.88], [7.914, 9.25, 17.524], [4.384, 6.988, 19.745], [6.358, 9.32, 16.182], [5.025, 1.992, 18.252], [0.988, 2.144, 19.92], [0.517, 5.702, 21.923], [4.786, 9.614, 17.542], [1.767, 5.706, 23.511], [7.023, 5.708, 23.512], [8.804, 5.25, 18.139], [7.362, 0.388, 19.675], [1.87, 0.305, 16.412], [9.604, 0.459, 22.406], [3.239, 9.211, 22.126], [2.915, 0.459, 23.942], [3.24, 5.71, 22.125], [0.514, 2.206, 21.925], [8.17, 0.457, 23.934], [4.355, 0.459, 22.418], [9.946, 0.475, 20.223], [1.113, 8.803, 16.532], [0.941, 9.092, 19.9], [8.88, 7.54, 18.398], [4.356, 3.961, 22.415], [10.28, 7.187, 16.766], [5.954, 5.678, 19.759], [9.796, 0.952, 16.213], [0.516, 9.204, 21.925], [8.487, 2.207, 22.118], [1.768, 2.208, 23.511], [2.913, 7.458, 23.94], [2.632, 5.624, 20.014], [3.575, 0.902, 14.288], [8.497, 3.824, 19.029], [4.35, 4.219, 20.209], [7.008, 5.721, 16.124], [1.07, 5.174, 16.746], [2.448, 9.028, 18.299], [10.357, 9.371, 18.153], [1.673, 3.959, 19.948], [9.588, 6.089, 15.072], [1.101, 3.162, 12.564], [5.868, 8.501, 14.35], [3.58, 3.962, 12.738], [2.47, 2.197, 18.092], [1.079, 1.787, 16.802], [7.213, 7.054, 19.282], [9.571, 0.165, 14.686], [3.525, 9.149, 14.351], [9.689, 3.566, 20.2], [4.826, 1.816, 14.771], [10.451, 1.998, 18.205]]}, "structure_after_r2SCAN": {"cell_angstrom": [10.5, 10.5, 29.0], "elements": "O O Si O O O O O O O Si O O O Si Si O O Si Si O O Si Si O O Si O Si Si O Si Si Si Si Si O Si Si O Si O Si O O O O O Si O O O O O O Si O O O O O O O Si O O Si O O O O O O Hf Hf Hf O O O Hf O O O O O Hf O O O Hf Hf Hf O O O Hf O O O O O Hf O O O O O O O Hf O O O O Hf O Hf O O Hf Hf O O O Hf O O O O O Hf O Hf Hf Hf Hf O Hf O O O Hf O Hf O V O Ag Ag O O O Ag O O O O V O V Ag O V O", "tags": "10100010110100101111011010000011100011111111101011110000100000100001011122112221211122111112122221211212212122121111121221112222222111121112222111111111111111111111", "positions_angstrom": [[8.43, 8.809, 9.897], [10.096, 2.97, 5.982], [1.014, 9.716, 11.081], [10.276, 7.886, 8.105], [8.275, 9.634, 7.462], [0.673, 5.413, 7.224], [8.308, 4.857, 10.75], [6.567, 9.819, 5.317], [1.107, 6.416, 9.696], [9.879, 1.281, 13.273], [7.968, 6.648, 6.331], [9.338, 7.027, 11.692], [10.433, 0.871, 7.527], [6.603, 4.826, 8.323], [8.483, 5.744, 12.222], [10.237, 1.318, 5.972], [5.829, 2.402, 13.081], [7.082, 6.379, 12.83], [6.438, 7.896, 12.861], [2.01, 6.769, 10.987], [8.426, 7.992, 5.475], [1.356, 0.689, 11.675], [4.828, 3.028, 11.971], [3.906, 7.888, 7.881], [1.872, 8.358, 11.435], [9.047, 0.356, 5.348], [1.273, 0.52, 8.358], [5.052, 3.951, 6.502], [8.095, 9.594, 5.849], [8.754, 8.41, 8.414], [5.566, 4.069, 11.006], [4.906, 7.222, 10.477], [3.25, 2.475, 9.75], [2.573, 0.771, 5.818], [4.541, 2.48, 6.952], [5.128, 10.182, 5.982], [5.141, 8.011, 11.893], [0.278, 1.886, 12.062], [8.834, 8.535, 11.416], [9.176, 4.869, 13.338], [6.657, 4.632, 9.944], [4.418, 8.336, 9.366], [2.257, 4.154, 11.943], [2.557, 3.838, 10.351], [1.652, 5.666, 12.134], [2.347, 10.496, 7.254], [7.563, 8.907, 12.292], [4.578, 6.407, 7.732], [8.922, 3.348, 9.85], [9.855, 2.421, 10.792], [4.676, 3.013, 15.641], [7.387, 3.01, 9.694], [7.896, 7.128, 7.9], [5.435, 1.147, 6.664], [3.135, 2.264, 6.156], [9.962, 4.317, 6.944], [3.544, 6.387, 10.69], [4.354, 2.448, 8.559], [2.32, 7.533, 7.642], [6.473, 6.124, 5.974], [8.878, 5.3, 6.221], [1.109, 0.936, 5.137], [6.193, 6.3, 10.219], [0.96, 6.769, 8.118], [9.624, 3.639, 8.391], [4.681, 8.892, 6.868], [5.628, 5.337, 7.125], [1.939, 1.737, 9.157], [3.78, 10.468, 5.058], [10.058, 9.502, 11.749], [4.073, 1.899, 11.041], [0.976, 9.874, 9.47], [6.322, 5.58, 21.654], [7.577, 2.078, 23.236], [4.555, 3.616, 17.509], [6.707, 1.794, 19.6], [9.045, 5.582, 21.841], [6.323, 2.079, 21.654], [6.285, 0.329, 23.611], [4.354, 7.522, 17.477], [6.283, 7.335, 23.61], [2.541, 0.301, 19.761], [1.581, 2.954, 15.54], [3.126, 7.603, 15.828], [1.03, 3.831, 23.602], [10.161, 7.33, 22.129], [6.305, 0.65, 15.428], [0.624, 9.267, 14.48], [10.237, 7.665, 19.879], [4.085, 0.318, 18.392], [9.354, 0.313, 18.197], [7.579, 9.077, 23.236], [7.645, 3.822, 19.859], [3.797, 2.081, 21.85], [6.326, 9.075, 21.652], [10.16, 3.83, 22.128], [1.031, 0.33, 23.603], [5.159, 0.463, 20.036], [9.047, 9.079, 21.842], [3.495, 5.46, 17.721], [8.391, 2.273, 17.975], [4.909, 7.333, 22.14], [8.458, 9.653, 14.697], [8.727, 7.328, 23.659], [3.472, 3.83, 23.662], [2.289, 7.25, 19.791], [6.284, 3.833, 23.611], [6.105, 7.295, 16.62], [8.724, 3.83, 23.654], [2.322, 9.079, 23.236], [6.198, 4.67, 17.654], [1.03, 7.33, 23.603], [8.345, 9.11, 17.34], [4.867, 6.846, 19.539], [6.753, 9.182, 16.031], [5.472, 1.88, 18.027], [1.465, 2.018, 19.623], [1.073, 5.574, 21.646], [5.215, 9.5, 17.344], [2.323, 5.578, 23.234], [7.579, 5.58, 23.235], [9.274, 5.115, 17.874], [7.85, 0.287, 19.459], [2.179, 0.193, 16.007], [10.16, 0.331, 22.13], [3.795, 9.083, 21.85], [3.471, 0.331, 23.665], [3.796, 5.582, 21.848], [1.07, 2.078, 21.648], [8.726, 0.329, 23.657], [4.911, 0.331, 22.141], [10.461, 0.336, 19.948], [1.53, 8.686, 16.255], [1.424, 9.003, 19.613], [9.359, 7.42, 18.159], [4.912, 3.833, 22.139], [10.731, 7.058, 16.508], [6.448, 5.557, 19.475], [10.115, 0.736, 16.007], [1.072, 9.076, 21.648], [9.043, 2.08, 21.842], [2.324, 2.08, 23.234], [3.469, 7.33, 23.663], [3.099, 5.509, 19.8], [3.97, 0.763, 14.134], [9.003, 3.693, 18.763], [4.864, 4.071, 19.93], [7.394, 5.599, 15.862], [1.622, 5.069, 16.357], [2.871, 8.994, 17.996], [10.802, 9.238, 17.89], [2.223, 3.801, 19.612], [9.954, 5.976, 14.873], [1.141, 3.148, 12.53], [5.988, 8.415, 14.296], [3.648, 3.885, 12.734], [2.897, 2.007, 17.774], [1.498, 1.663, 16.522], [7.727, 6.923, 19.083], [9.876, -0.04, 14.491], [3.641, 9.027, 13.908], [10.222, 3.455, 19.925], [5.217, 1.678, 14.604], [10.878, 1.888, 17.921]]}, "run_times": ["melt and quench of 2 cells with the learned potential PET-MAD, 64 runs (164 atoms): 2,254 to 5,257 s each on 4 vCPUs (AMD EPYC, Intel Xeon).", "r²SCAN relaxation, 126 runs (164 atoms): 85 to 1,202 s each on 16 vCPUs (AMD EPYC, Intel Xeon).", "HSE06 single point, 4 runs (164 atoms): 884 to 1,703 s each on 16 vCPUs (Intel Xeon)."]}